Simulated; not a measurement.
{"formula": "VFe11Si4", "space_group": "R-3m", "property": "magnetic ground state among collinear orders", "method": {"name": "r²SCAN", "program": "dft", "known_error": "On metals of V to Ni other than oxides and halides in our tests, it told rightly whether a magnet has a net moment or is an antiferromagnet in 82 of 96, made strong magnets' net moments 14% too large on average, and gave moments to 13 of 22 that have no magnetic order. Its competing phases and elements may have used any of our builds. Put on one zero, their energies agreed within 0.13 meV per atom in nine of ten, but about one magnetic run in fifty ended in another state."}, "notes": ["The moments are spins alone, and a site's is that within a sphere whose radius is about 0.4 of its atom's shortest bond.", "A label such as Fe1 counts that element's sites, in the structure's order.", "r²SCAN puts the magnetic metals Cr, Fe and Co too low in energy beside many of their compounds, so one that has been made can seem unstable, most of all where that element is among its competing phases.", "Plain r²SCAN's moments in the antiferromagnetic metals that we tested were about right where the measured ones are large, but 1 to 2 μB too high where those are about 2 μB or less. Plain r²SCAN also gives moments, small or large, to many metals that have no magnetic order."], "caution": "Some of these results are doubtful; see the notes after them.", "values": {"magnetic_order": "antiferromagnetic", "kind_of_order_is_decided_in_this_method": true, "net_moment_μB_per_formula_unit": 0.0, "site_moments_μB": {"Fe1": [2.67, -2.67], "Fe2": [2.0, -2.0], "Fe3": [2.09, -2.09], "Fe4": [2.7, -2.7], "Fe5": [1.14, -1.14], "Fe6": [2.23, -2.23], "Si1": [0.09, -0.09], "Si2": [0.04, -0.04]}, "list_of_orders": [{"order": "the ground state's order (spins opposed in none of the Fe4–Fe6 pairs at 2.41 Å, none of the Fe3–Fe4 pairs at 2.42 Å, none of the Fe4–Fe5 pairs at 2.49 Å and all of the Fe5–Fe5 pairs at 2.75 Å)", "energy_meV_per_magnetic_atom": -4.4}, {"order": "parallel spins on Fe1, Fe2, Fe3, Fe4 and Fe6 with Fe5 opposed", "energy_meV_per_magnetic_atom": 0}, {"order": "spins opposed in none of the Fe4–Fe6 pairs at 2.41 Å, half of the Fe3–Fe4 pairs at 2.42 Å, none of the Fe4–Fe5 pairs at 2.49 Å and all of the Fe5–Fe5 pairs at 2.75 Å", "energy_meV_per_magnetic_atom": 25}, {"order": "spins opposed in all of the Fe4–Fe6 pairs at 2.41 Å, all of the Fe3–Fe4 pairs at 2.42 Å, none of the Fe4–Fe5 pairs at 2.49 Å and none of the Fe5–Fe5 pairs at 2.75 Å", "energy_meV_per_magnetic_atom": 198}]}, "structure": {"cell": {"a": 3.975, "c": 38.851}, "sites": [["V", "3a", 0, 0, 0], ["Fe", "3b", 0, 0, 0.5], ["Fe", "6c", 0, 0, 0.0623], ["Fe", "6c", 0, 0, 0.1879], ["Fe", "6c", 0, 0, 0.25], ["Fe", "6c", 0, 0, 0.3134], ["Fe", "6c", 0, 0, 0.4371], ["Si", "6c", 0, 0, 0.1252], ["Si", "6c", 0, 0, 0.3746]], "relaxed_in": "r²SCAN", "starting_structure": "a guess, made by putting other elements into another crystal's structure, and relaxing or resizing it with learned potentials"}, "ground_state": {"method": "r²SCAN", "program": "dft", "energy_above_hull_meV_per_atom": 17}, "notes_on_the_results": {"notes": ["By their coarse meshes of k-points, the list's energies can be several meV off.", "Spins are parallel out to 2.46 Å, and opposed in all of the Fe5–Fe5 pairs at 2.77 Å and in none of the Fe2–Fe6 pairs at 2.80 Å.", "This is the lowest state found from 56 collinear starts. The list's distances and energies, per Fe, are from rougher runs with fewer k-points, on the structure relaxed from parallel spins. With the two compared states relaxed and with the full k-points, this state lies 9.5 meV per Fe below the state whose large Fe spins are parallel. The list leaves out further states, from +50 up."]}}